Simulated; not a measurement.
{"material": "amorphous Si₆₆N₂₀H₁₄ at 2.401 g/cm³", "family": "covalent amorphous films", "design": {"base": "Si", "second": "H", "second_percent": 14, "third": "N", "third_percent": 20, "fourth": null, "fourth_percent": 0, "packing": 98}, "nominal_atomic_percent": {"H": 14.0, "N": 20.0, "Si": 66.0}, "method": "One cell of this glass, which learned potentials quenched from the melt and DFT then relaxed. One cell's values scatter about the glass's. Springs hindered gas molecules from forming while it was hot, and where there is Si they also hinder any O from bonding to C or H. The density is an input. So fast a quench leaves far more dangling bonds than a real film has, and the composition may really crystallise or unmix. VASP then calculated the cells in r²SCAN+rVV10 at one k-point, without spin. A cell counts as relaxed if no force is over 0.15 eV/Å. A learned potential proposes how the ions follow a strain or a field, and directions in which it slides are pinned. That can leave one cell's modulus a fifth too high. The moduli are Voigt's averages, an upper bound. Neighbours are counted within 0.4 Å of the sum of their covalent radii but not across four-membered rings, and their means are over the atoms other than hydrogen. The mean bond length averages each kind of bond's median, and leaves out bonds to hydrogen. The formation energy is from the elements' crystals and molecules, whose runs had their own cutoff and k-meshes, with no correction. The electrons' responses are plain r²SCAN's. The spectrum is of independent electrons on a finer mesh, with the empty bands raised by HSE06's shift. The index is at 633 nm, from ε∞ in a finite field, with that spectrum's dispersion. A defect's absorption can pull a cell's index below √ε∞.", "check_against_measurements": {"summary": "Against measurements on deposited films, at their measured densities, this method's mean error, and its root-mean-square error in a change, were: Young's modulus 15% high and 31% (9 cases, and 4 with no value); index 31% high and 76% (10 cases, and 7 with no value); dielectric constant κ 4% low and 23% (13 cases, and 1 with no value). Over amorphous materials of all sorts, they were 1% high and 2% for 50 bond lengths, and 1% high and 13% for 53 coordination numbers. The index did no better than predicting no change. No formation energy or thermal conductivity was compared.", "properties": {"Young's modulus": {"bar": "missed, with an error in a change of 31%, against a bar of 22% and 143% for predicting no change", "least_change_taken_as_resolved": "37%"}, "dielectric constant κ": {"bar": "missed, with an error in a change of 23%, against a bar of 15% and 40% for predicting no change", "least_change_taken_as_resolved": "27%"}, "mean bond length": {"bar": "missed, with an error in a change of 2.7% among films, against a bar of 2% and 22% for predicting no change", "least_change_taken_as_resolved": "4%"}, "mean coordination number": {"bar": "missed, with an error in a change of 13% (15% among films), against a bar of 10% and 69% for predicting no change", "least_change_taken_as_resolved": "17%"}}, "failed": {"refractive index": "an error in a change of 76%, against a bar of 3.5% and 18% for predicting no change"}}, "atoms_in_the_cell": {"H": 16, "N": 22, "Si": 73}, "density_g_per_cm3": 2.401, "youngs_modulus_gpa": 117.98, "mean_coordination": 3.811, "mean_bond_length_angstrom": 2.131, "formation_energy_ev_per_atom": -0.179, "pressure_gpa": 0.833, "bulk_modulus_gpa": 81.579, "shear_modulus_gpa": 46.856, "failures": [], "structure_from_the_learned_potential": {"cubic_cell_side_angstrom": 11.798, "positions_angstrom": {"H": [[8.399, 0.438, 6.827], [2.656, 2.977, 1.587], [10.67, 1.071, 0.726], [9.808, 0.984, 4.36], [4.096, 1.796, 7.931], [6.173, 4.022, 7.076], [1.105, 8.222, 5.967], [0.646, 6.113, 8.629], [0.659, 3.973, 9.275], [4.939, 5.989, 7.349], [4.588, 4.226, 8.435], [7.991, 5.471, 9.757], [0.726, 10.545, 7.055], [6.213, 0.424, 0.451], [9.563, 3.133, 9.085], [3.232, 4.629, 6.938]], "N": [[9.022, 10.106, 8.14], [6.5, 6.393, 4.785], [10.69, 0.706, 8.059], [11.427, 9.556, 9.303], [9.202, 5.958, 5.537], [11.785, 11.55, 3.241], [8.322, 8.555, 5.393], [0.28, 1.072, 5.633], [9.956, 5.478, 8.068], [0.153, 5.826, 6.013], [10.277, 10.721, 5.791], [1.574, 1.856, 7.889], [4.791, 3.954, 4.903], [8.628, 3.373, 6.63], [7.768, 3.997, 4.046], [7.43, 6.784, 7.553], [11.337, 3.335, 7.082], [1.725, 3.55, 5.163], [10.657, 3.853, 4.506], [6.282, 1.76, 5.827], [10.457, 8.058, 6.992], [9.349, 7.679, 9.536]], "Si": [[1.037, 10.098, 8.433], [5.35, 2.139, 2.383], [6.192, 4.83, 4.069], [1.561, 1.491, 10.959], [1.45, 5.589, 0.729], [0.396, 7.496, 11.577], [1.115, 9.669, 0.457], [0.148, 4.141, 5.659], [5.836, 0.064, 5.905], [5.816, 7.798, 3.922], [0.664, 1.325, 2.748], [8.447, 3.137, 2.645], [7.773, 11.745, 0.528], [1.737, 2.963, 9.221], [3.333, 6.085, 2.15], [3.041, 10.34, 3.984], [3.808, 3.749, 9.602], [2.379, 11.49, 9.731], [2.985, 6.574, 4.425], [4.849, 10.912, 10.631], [7.011, 2.811, 7.011], [5.775, 6.924, 8.141], [5.645, 11.076, 8.169], [9.048, 4.268, 5.157], [9.322, 8.457, 2.284], [10.776, 3.116, 2.917], [0.873, 10.071, 2.904], [6.389, 7.671, 0.246], [0.863, 7.083, 5.025], [2.97, 0.821, 7.723], [7.028, 9.726, 11.223], [2.709, 8.587, 8.776], [10.0, 9.012, 5.572], [9.816, 7.674, 11.208], [11.231, 2.076, 11.541], [4.757, 8.037, 1.854], [10.407, 0.773, 9.805], [7.81, 6.922, 5.831], [11.143, 4.185, 0.809], [2.434, 1.537, 1.228], [0.028, 1.69, 7.202], [10.469, 6.358, 6.68], [8.617, 4.433, 0.693], [6.57, 11.098, 3.765], [10.951, 0.118, 4.72], [5.237, 4.524, 1.921], [8.412, 6.721, 0.97], [6.446, 1.608, 9.017], [7.687, 9.1, 3.856], [5.406, 6.284, 10.467], [7.658, 10.494, 9.126], [5.029, 2.247, 4.72], [3.108, 5.607, 10.762], [4.629, 8.916, 7.516], [9.383, 9.864, 0.38], [1.527, 6.814, 9.591], [10.1, 8.813, 8.504], [7.462, 1.08, 2.542], [3.096, 9.499, 10.935], [4.579, 0.6, 0.731], [11.23, 8.364, 3.665], [9.581, 11.436, 7.207], [8.173, 0.736, 10.209], [4.706, 10.475, 2.327], [3.435, 0.43, 5.413], [6.359, 4.381, 11.596], [5.24, 2.438, 10.837], [9.845, 3.78, 7.802], [8.62, 6.327, 8.753], [11.212, 10.535, 10.776], [1.628, 1.839, 4.778], [4.04, 8.56, 5.22], [3.227, 4.535, 5.465]]}}, "structure_relaxed_by_dft": {"cubic_cell_side_angstrom": 11.798, "positions_angstrom": {"H": [[8.32, 0.428, 6.796], [2.761, 2.979, 1.633], [10.742, 1.078, 0.726], [9.762, 0.99, 4.312], [4.068, 1.87, 7.863], [6.159, 4.094, 6.985], [1.09, 8.264, 5.954], [0.638, 6.149, 8.64], [0.675, 4.102, 9.188], [4.904, 6.028, 7.354], [4.665, 4.335, 8.518], [7.953, 5.461, 9.763], [0.604, 10.525, 7.0], [6.657, 11.123, 0.895], [9.522, 3.142, 9.106], [3.324, 4.453, 6.974]], "N": [[9.0, 10.094, 8.094], [6.497, 6.378, 4.782], [10.618, 0.733, 8.047], [11.388, 9.571, 9.324], [9.211, 5.964, 5.557], [11.769, 11.574, 3.211], [8.326, 8.542, 5.386], [0.239, 1.097, 5.619], [9.935, 5.495, 8.088], [0.156, 5.843, 6.034], [10.244, 10.742, 5.756], [1.543, 1.921, 7.848], [4.779, 3.901, 4.817], [8.621, 3.397, 6.625], [7.794, 4.025, 4.03], [7.409, 6.798, 7.558], [11.302, 3.353, 7.08], [1.722, 3.565, 5.16], [10.681, 3.872, 4.513], [6.323, 1.786, 5.783], [10.464, 8.072, 7.002], [9.329, 7.683, 9.553]], "Si": [[0.958, 10.165, 8.392], [5.428, 2.089, 2.289], [6.206, 4.816, 4.046], [1.56, 1.636, 10.909], [1.468, 5.638, 0.74], [0.395, 7.53, 11.578], [1.137, 9.689, 0.46], [0.157, 4.158, 5.675], [5.856, 0.089, 5.924], [5.805, 7.802, 3.951], [0.69, 1.341, 2.723], [8.489, 3.139, 2.657], [7.987, 11.784, 0.616], [1.732, 3.072, 9.145], [3.357, 6.058, 2.213], [3.009, 10.326, 4.043], [3.808, 3.8, 9.603], [2.244, 11.587, 9.676], [3.002, 6.555, 4.505], [5.096, 10.779, 10.748], [6.989, 2.865, 6.979], [5.743, 6.972, 8.142], [5.597, 11.119, 8.269], [9.065, 4.281, 5.157], [9.34, 8.451, 2.311], [10.809, 3.13, 2.925], [0.866, 10.091, 2.908], [6.39, 7.566, 0.318], [0.865, 7.094, 5.046], [2.946, 0.879, 7.694], [7.056, 9.504, 11.121], [2.649, 8.671, 8.756], [9.997, 9.021, 5.578], [9.807, 7.669, 11.223], [11.209, 2.061, 11.465], [4.761, 8.013, 1.889], [10.297, 0.766, 9.795], [7.805, 6.92, 5.836], [11.177, 4.151, 0.789], [2.463, 1.58, 1.168], [11.788, 1.707, 7.195], [10.468, 6.371, 6.705], [8.627, 4.435, 0.699], [6.568, 11.112, 3.778], [10.922, 0.143, 4.689], [5.271, 4.497, 1.892], [8.431, 6.699, 1.03], [6.389, 1.634, 8.959], [7.679, 9.102, 3.858], [5.401, 6.285, 10.46], [7.613, 10.367, 9.092], [5.083, 2.196, 4.62], [3.088, 5.663, 10.747], [4.602, 8.971, 7.556], [9.39, 9.856, 0.404], [1.516, 6.887, 9.578], [10.085, 8.821, 8.509], [7.539, 1.101, 2.575], [3.065, 9.725, 10.831], [4.54, 0.533, 0.749], [11.235, 8.368, 3.68], [9.522, 11.449, 7.174], [8.046, 0.612, 10.174], [4.67, 10.449, 2.388], [3.438, 0.449, 5.404], [6.369, 4.356, 11.536], [5.195, 2.425, 10.83], [9.819, 3.791, 7.818], [8.588, 6.332, 8.764], [11.207, 10.574, 10.792], [1.61, 1.846, 4.777], [4.043, 8.56, 5.268], [3.255, 4.478, 5.495]]}}, "run_times": ["melt and quenches on learned NEPs in LAMMPS, and an anneal on PET-MAD-S 1.6, 6 runs (111 to 112 atoms): 4,879 to 5,101 s each on 4 vCPUs (AMD EPYC).", "r²SCAN+rVV10 relaxation in VASP, 6 runs (111 to 112 atoms): 528 to 1,172 s each on 16 vCPUs (AMD EPYC).", "r²SCAN response to a field in VASP, 3 runs (111 to 112 atoms): 1,094 to 1,941 s each on 16 vCPUs (Intel Xeon).", "r²SCAN+rVV10 force constants in VASP, 3 runs (111 to 112 atoms): 797 to 872 s each on 16 vCPUs (AMD EPYC).", "r²SCAN+rVV10 elastic constants in VASP, 6 runs (111 to 112 atoms): 779 to 2,237 s each on 16 vCPUs (AMD EPYC, Intel Xeon).", "HSE06 levels in VASP, 4 runs (111 to 112 atoms): 118 to 188 s each on 16 vCPUs (AMD EPYC, Intel Xeon).", "r²SCAN optical spectrum in VASP, 4 runs (111 to 112 atoms): 373 to 624 s each on 16 vCPUs (AMD EPYC, Intel Xeon).", "r²SCAN response to a field in VASP, with no result: 67 s on 16 vCPUs (Intel Xeon)."]}